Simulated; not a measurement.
{"formula": "Fe2NiPt3", "space_group": "Cmmm", "property": "optical response and colour of a metal", "method": {"name": "r²SCAN", "program": "dft", "known_error": "In our tests on 21 metals, its reflectance near 633 nm missed the measured one by 4 percentage points in the median, but by 19 to 28 in copper, TiN and AuAl₂, and in an earlier test by 38 in VN."}, "notes": ["The spectrum is that of independent particles, without local fields or spin–orbit coupling. The free electrons' damping isn't calculated, but taken as 0.1 eV. The transitions between bands are smeared by 0.1 eV, and their lifetimes, which would smooth peaks and dips, are left out.", "A reflectance is a flat surface's at normal incidence, and the colour is that of its mirror reflection in daylight. They and ε are means over polarisations. The film is free-standing and has that mean ε, and the sunlight is AM1.5G. The sphere is far smaller than the wavelength, and a value for a range is a mean over photon energy.", "These are the figures of the magnetic order that is given, and can change much with that order. The plasma energy and colour can be far off if the moments are false.", "The lowest plasmon is taken as the first energy at which ε₁ rises through zero with an ε₂ under 2, or under 5 if that zero is sharp. The strongest peak of energy loss can lie far higher. Over 8 eV ε₁ often grazes zero, so the plasmon can be many eV wide, and another zero could have counted. Its energy hasn't been tested against measurement.", "The remaining notes are on the crystal's structure and ground state.", "r²SCAN puts the magnetic metals Cr, Fe and Co too low in energy beside many of their compounds, so one that has been made can seem unstable, most of all where that element is among its competing phases.", "r²SCAN can give a metal moments that are too large, or that the real one lacks, and can choose the wrong order."], "structure": {"cell": {"a": 3.87, "b": 11.59, "c": 3.659}, "sites": [["Fe", "4i", 0, 0.3365, 0], ["Ni", "2a", 0, 0, 0], ["Pt", "2c", 0.5, 0, 0.5], ["Pt", "4j", 0, 0.1665, 0.5]], "relaxed_in": "r²SCAN", "starting_structure": "a calculated one from the Alexandria database"}, "values": {"unscreened_plasma_energy_of_free_electrons_eV": 5.89, "least_unscreened_plasma_energy_over_polarisations_eV": 5.79, "polarisation_of_plasmon_and_onset": "none, as they are those of the mean ε", "lowest_plasmon_eV": 23.29, "interband_onset_eV": null, "reflectance_percent": {"450 nm": 64, "550 nm": 61, "633 nm": 62, "650 nm": 62}, "permittivity_at_633_nm": {"ε1": -2.6, "ε2": 30}, "interband_ε2": {"0.5 eV": 33, "0.75 eV": 32, "1 eV": 32, "1.25 eV": 35, "1.5 eV": 30, "2 eV": 29, "3 eV": 17, "5 eV": 6.3}, "plasmonic_quality_−ε1/ε2_at_633_nm": 0.09, "colour_CIELAB": {"L*": 83, "a*": 0, "b*": -2, "C*": 2}, "sunlight_absorbed_by_an_opaque_piece_percent": 35, "daylight_through_a_10_nm_film_percent": 14, "width_of_hyperbolic_range_eV": 0.0, "absorption_of_a_small_sphere_in_water_um2_per_um3": {"400 to 700 nm": 11, "700 to 1350 nm": 4.2}, "mean_interband_ε2_from_800_to_2500_nm": 32}, "ground_state": {"method": "r²SCAN", "program": "dft", "energy_above_hull_meV_per_atom": 8, "magnetic_order": "ferromagnetic"}, "notes_on_the_results": {"notes": ["The DFT code found the electrons' ground state again for the spectrum, with its own PAW datasets, at the structure that an earlier build had relaxed. The spectrum's ε₁ includes, at each photon energy, the part from the empty bands above those that are summed, and from the atoms' cores where their datasets allow that.", "The free electrons' plasma energy is 5.89 eV (6.0 along a, 5.8 along b and 5.8 along c). The mean ε₁ first rises through zero at 1.55 eV, but with an ε₂ of 31 that is too damped to count as a plasmon. The lowest zero that is sharp, or has little loss, is the plasmon at 23.29 eV.", "The mean ε₂ of the transitions between bands is already over 1 at 0.3 eV, the lowest energy that is looked at, so no onset is given. A clear window, in which it stays under 1 just above the plasmon, is looked for only where the plasmon lies under 5 eV.", "At 633 nm, by axis, ε is 0.76 + 31i along a, −2.8 + 30i along b and −5.8 + 28i along c. Depending on the polarisation, it reflects 60% along a, 62% along b and 63% along c, a contrast of 3 points.", "The absorption of a small sphere of it in water has no strong, clear peak between 0.5 and 5 eV, but rises to 84 μm² per μm³ by 5 eV. The sphere's plasmon needs ε₁ near −3.5 and a small ε₂.", "From 6.80 eV to 8 eV, the highest that is looked at, ε₁ is negative for one polarisation and positive for another, and that is the widest of several such stretches. But to count as hyperbolic it has to be larger in size than ε₂ in both, and no such range is 0.05 eV wide. Within that stretch it comes nearest at 7.43 eV, where ε is −0.27 + 3.8i along a, −0.31 + 3.8i along b and 0.33 + 4.0i along c.", "ε₁ only grazes zero at the plasmon of 23.29 eV, so a small change in ε₁ would remove that crossing. From 22.90 eV, where it turns negative, up to the plasmon, it stays within 0.02 of zero. At energies just above the plasmon it stays under 0.04, and it turns negative again at 23.69 eV. It then stays negative to the spectrum's end, at 24.00 eV."]}, "run_times": {"this_property": ["r²SCAN single point with independent-particle optics (6 atoms, 1,080 k-points, 57 empty bands, k·p interpolation between 540 of the k-points, spin-polarised): 1.8 min on 16 vCPUs (Intel Xeon)."]}}